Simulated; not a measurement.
{"series": "Interstitials at interface 1, in a stack of monoclinic HfO₂(010) between W(110) electrodes, by the element", "what_changes": "the element", "about": "These values are gathered from the members' own records, and the series may have further members that aren't given here. A pair of members is compared in the methods that have both. The methods disagree on it if two put it in opposite orders, each by more than any stated margin, and it's otherwise too close to tell if one is within that margin. Signs are counted likewise. A percentage is null where the mean size is within the margin. Agreement between methods doesn't show that they're right.", "quantities": [{"quantity": "the formation energy at the electrode's Fermi level, with atoms from their elements, in eV", "methods_and_checks": ["Plane-wave PAW DFT, with waves that fade out about a cutoff of 510 eV and end at 561, a shifted 2×2×1 k-mesh and 0.2 eV of Gaussian smearing, extrapolated to none. The meta-GGA r²SCAN relaxed all the atoms, and so did the screened hybrid HSE06 for a defect that was put over 3.5 Å into the oxide. The other values, with the meta-GGA LAK's and the GGA PBEsol's, are single points on r²SCAN's structures. Each functional's last run had a search for lower electronic states, and a free spin unless a note says otherwise. A hybrid gives the oxide the widest gap of these, and is the least suited to the metal. Against 10 measured barriers for electrons, in stacks with stoichiometric interfaces, HSE06 was 1.34 eV off on average (42% of their size), mostly too low. That failed our check, as it did no better between like cases than predicting no change. Against 8 measured barriers for electrons, in stacks with oxidised interfaces, HSE06 was 0.80 eV off on average (25% of their size), mostly too low. That failed our check, as it did no better between like cases than predicting no change. A defect's shift of the barrier had the measured sign in 9 of 9 cases in HSE06, as a median over sites, though 7 of those medians were under 0.1 eV. No formation energy or size of a shift was checked. The cell is neutral, so any charge on the defect comes from the electrodes, whose Fermi level sets it. Every value is for this cell's 9.4 × 10¹³ defects per cm², with no correction to a lone defect. Inside the oxide that density favours smaller charges, lowers a positive defect's levels and raises a negative one's. No value has vibrations or temperature."], "members": [{"member": "H, 2.0 Å from the electrode's outer plane at interface 1", "HSE06": -0.92, "LAK": -0.8, "r²SCAN": -0.88, "PBEsol": -0.93}, {"member": "N, 1.3 Å from the electrode's outer plane at interface 1", "HSE06": -2.78, "LAK": -2.55, "r²SCAN": -2.87, "PBEsol": -2.86}, {"member": "O, 1.7 Å from the electrode's outer plane at interface 1", "HSE06": -4.79, "LAK": -4.87, "r²SCAN": -5.07, "PBEsol": -4.88}], "agreement": {"margin": 0.05, "all methods": {"on_each_member's_sign": {"agree": 3, "disagree": 0}, "on_each_pair's_order": {"agree": 3, "disagree": 0}}, "LAK against HSE06": {"on_each_member's_sign": {"agree": 3, "disagree": 0}, "on_each_pair's_order": {"agree": 3, "disagree": 0}, "mean_difference": 0.09, "mean_absolute_difference_as_percent_of_the_mean_size": 5.1, "mean_absolute_difference_in_changes_between_members_as_percent_of_their_mean_size": 8.0}, "r²SCAN against HSE06": {"on_each_member's_sign": {"agree": 3, "disagree": 0}, "on_each_pair's_order": {"agree": 3, "disagree": 0}, "mean_difference": -0.11, "mean_absolute_difference_as_percent_of_the_mean_size": 4.8, "mean_absolute_difference_in_changes_between_members_as_percent_of_their_mean_size": 8.3}, "PBEsol against HSE06": {"on_each_member's_sign": {"agree": 3, "disagree": 0}, "on_each_pair's_order": {"agree": 3, "disagree": 0}, "mean_difference": -0.06, "mean_absolute_difference_as_percent_of_the_mean_size": 2.1, "mean_absolute_difference_in_changes_between_members_as_percent_of_their_mean_size": 2.1}}}, {"quantity": "the shift of the electron barrier at the nearer interface, in eV", "methods_and_checks": ["Plane-wave PAW DFT, with waves that fade out about a cutoff of 510 eV and end at 561, a shifted 2×2×1 k-mesh and 0.2 eV of Gaussian smearing, extrapolated to none. The meta-GGA r²SCAN relaxed all the atoms, and so did the screened hybrid HSE06 for a defect that was put over 3.5 Å into the oxide. The other values, with the meta-GGA LAK's and the GGA PBEsol's, are single points on r²SCAN's structures. Each functional's last run had a search for lower electronic states, and a free spin unless a note says otherwise. A hybrid gives the oxide the widest gap of these, and is the least suited to the metal. Against 10 measured barriers for electrons, in stacks with stoichiometric interfaces, HSE06 was 1.34 eV off on average (42% of their size), mostly too low. That failed our check, as it did no better between like cases than predicting no change. Against 8 measured barriers for electrons, in stacks with oxidised interfaces, HSE06 was 0.80 eV off on average (25% of their size), mostly too low. That failed our check, as it did no better between like cases than predicting no change. A defect's shift of the barrier had the measured sign in 9 of 9 cases in HSE06, as a median over sites, though 7 of those medians were under 0.1 eV. No formation energy or size of a shift was checked. The cell is neutral, so any charge on the defect comes from the electrodes, whose Fermi level sets it. Every value is for this cell's 9.4 × 10¹³ defects per cm², with no correction to a lone defect. Inside the oxide that density favours smaller charges, lowers a positive defect's levels and raises a negative one's. No value has vibrations or temperature."], "members": [{"member": "H, 2.0 Å from the electrode's outer plane at interface 1", "HSE06": 0.01, "LAK": 0.03, "r²SCAN": 0.01, "PBEsol": 0.01}, {"member": "N, 1.3 Å from the electrode's outer plane at interface 1", "HSE06": 0.11, "LAK": 0.12, "r²SCAN": 0.1, "PBEsol": 0.1}, {"member": "O, 1.7 Å from the electrode's outer plane at interface 1", "HSE06": 0.07, "LAK": 0.09, "r²SCAN": 0.07, "PBEsol": 0.07}], "agreement": {"margin": 0.02, "all methods": {"on_each_member's_sign": {"agree": 2, "disagree": 0, "too_close_to_tell": 1}, "on_each_pair's_order": {"agree": 3, "disagree": 0}}, "LAK against HSE06": {"on_each_member's_sign": {"agree": 2, "disagree": 0, "too_close_to_tell": 1}, "on_each_pair's_order": {"agree": 3, "disagree": 0}, "mean_difference": 0.0167, "mean_absolute_difference_as_percent_of_the_mean_size": 26.3, "mean_absolute_difference_in_changes_between_members_as_percent_of_their_mean_size": 10.0}, "r²SCAN against HSE06": {"on_each_member's_sign": {"agree": 2, "disagree": 0, "too_close_to_tell": 1}, "on_each_pair's_order": {"agree": 3, "disagree": 0}, "mean_difference": -0.00333, "mean_absolute_difference_as_percent_of_the_mean_size": 5.3, "mean_absolute_difference_in_changes_between_members_as_percent_of_their_mean_size": 10.0}, "PBEsol against HSE06": {"on_each_member's_sign": {"agree": 2, "disagree": 0, "too_close_to_tell": 1}, "on_each_pair's_order": {"agree": 3, "disagree": 0}, "mean_difference": -0.00333, "mean_absolute_difference_as_percent_of_the_mean_size": 5.3, "mean_absolute_difference_in_changes_between_members_as_percent_of_their_mean_size": 10.0}}}]}